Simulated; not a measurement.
{"formula": "YPd2Ag", "space_group": "Fm-3m", "property": "orbital make-up of the electronic states", "method": {"name": "r²SCAN, with Löwdin's projections of the states", "program": "our DFT code", "known_error": "In our tests on 61 crystals, our DFT code and VASP agreed within 0.05 eV on a centre and 1 point on a share nine times in ten, but another choice of orbitals often changes a share by 10 to 60% of itself, and typically moves a centre by 0.1 eV, or by 0.3 for an early metal's d and 0.7 for a metal's p."}, "notes": ["Our DFT code projects the states on free atoms' orbitals, made orthogonal by Löwdin's method, and our own script averages over energy, so counts and shares are approximate.", "A shell's centre is the mean energy of the middle 80% of its filled states, over all its element's atoms, and its marks are the means around their 10% and 90% points. Its count includes its share of the bonds, so a formally empty shell has one too.", "Energies are from the Fermi level, and states are counted down to −12 eV, or −17 for Y 4d. A shell may have gaps between its marks, so its centre is a mean and needn't be a level. Weight in a distant band can pull a mark far out, and the centre too.", "Densities of states are of both spins, and are converged to about 5%, except beside narrow peaks and in dips. Those at the Fermi level are averaged over about 0.1 eV, so beside a steep edge they take in its tail.", "The d shell of Y is wide enough to take in part of the neighbours' states, so its weight in the filled states and at the Fermi level can be too high."], "caution": "Some of these results are doubtful; see the notes after them.", "values": {"filled_shells": {"Y 4d": {"electrons_per_atom": 1.9, "centre_eV": -2.96, "lower_mark_eV": -5.2, "upper_mark_eV": -0.4}, "Pd 4d": {"electrons_per_atom": 9.4, "centre_eV": -2.98, "lower_mark_eV": -4.6, "upper_mark_eV": -2.0}, "Ag 4d": {"electrons_per_atom": 9.8, "centre_eV": -4.79, "lower_mark_eV": -5.3, "upper_mark_eV": -2.7}}, "states_at_the_fermi_level_per_eV_per_atom": 0.51, "mean_states_per_eV_per_atom_in_ranges_from_the_fermi_level": {"−1.5 to 0 eV": 0.35, "−0.3 to 0 eV": 0.46, "0 to 0.3 eV": 0.48, "0 to 1.5 eV": 0.52}, "shares_at_the_fermi_level_percent": {"Y 4d": 32, "Pd 4d": 22, "Ag 4d": 3, "the rest": 43}, "states_at_the_fermi_level_per_eV_per_atom_of_its_element": {"Y 4d": 0.65, "Pd 4d": 0.23, "Ag 4d": 0.065}}, "structure": {"cell": {"a": 6.654}, "sites": [["Y", "4a", 0, 0, 0], ["Pd", "8c", 0.25, 0.25, 0.25], ["Ag", "4b", 0.5, 0.5, 0.5]], "relaxed_in": "r²SCAN", "starting_structure": "a calculated one from the Alexandria database"}, "ground_state": {"method": "r²SCAN", "program": "our DFT code", "energy_above_hull_meV_per_atom": 88, "magnetic_order": "none"}, "notes_on_the_results": {"notes": ["Within 1.5 eV of the Fermi level the density of states, per eV and atom and averaged over about 0.1 eV, is highest (0.59) at +1.45 eV. Within 1.5 eV of the Fermi level it is lowest (0.21) at the lower end of that range.", "The rest of the states lies in shells that aren't named, such as most elements' outer s, or in no orbital, as between the atoms. At the Fermi level it is so large that the named shells are a poor description. Most metals' empty p shells aren't projected on, so their neighbours' counts and shares take in part of that weight."]}, "run_times": {"this_property": ["Our DFT code, r²SCAN single point with density of states (4 atoms, 9×9×9 k-mesh, 17×17×17 k-mesh for the density of states): 17 s on 4 vCPUs (Intel Xeon)."]}}